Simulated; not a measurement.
{"formula": "SrBiCuSe3", "space_group": "P2_1/m", "property": "vacancy", "of": {"defect": "Bi vacancy", "ends_as": "Sr on Bi's site, 4.6 Å from a vacancy of Sr", "charge": 0}, "method": {"name": "r²SCAN+rVV10 supercell, relaxed in a fixed cell", "program": "dft", "known_error": "In 25 pure metals the vacancy's energy was 0.3 eV from the measured one on average and up to 1.1 eV off, and five vacancies other than O's in compounds with a gap were 0.2 to 1.1 eV too low; no alloy or metallic compound was checked, and of magnetic compounds only two oxides, whose O vacancies were 0.3 and 0.9 eV too high."}, "notes": ["It is in a supercell of 72 atoms that repeats every 11.0 Å.", "In the compound the chemical potential of Bi is at most its element's, and wherever it is lower, the vacancy costs less by as much.", "This functional tends to spread holes that may really be localised, with a distortion and a deep level, and no starting structure was made to localise a single one.", "Only the neutral defect was calculated, though in a crystal with a gap a charged one may cost less.", "The values leave out spin–orbit coupling.", "The remaining notes are on the crystal's structure and ground state.", "The ground state's two gaps alone don't show whether spin–orbit coupling has inverted the bands.", "r²SCAN+rVV10 puts Cu's and Ag's filled d levels too high, so such a compound's gap is typically 0.6 to 1.1 eV too narrow, and can close.", "With spin–orbit coupling a gap in r²SCAN+rVV10 is usually too narrow, unless the bands are inverted, so it needn't be nearer the real one than the gap without."], "caution": "Some of these results are doubtful; see the notes after them.", "values": {"formation_energy_with_its_atom_put_in_its_element_eV": 0.19, "the_same_with_no_atom_moved_eV": 1.94, "element_as": "rhombohedral Bi (space group R-3m)", "change_of_net_moment_muB": null}, "structure": {"cell": {"a": 8.704, "b": 4.108, "c": 8.971, "beta": 102.7}, "sites": [["Sr", "2e", 0.1774, 0.25, 0.2408], ["Bi", "2e", 0.6671, 0.25, 0.1624], ["Cu", "2e", 0.0724, 0.25, 0.5751], ["Se", "2e", 0.1025, 0.25, 0.8668], ["Se", "2e", 0.5707, 0.25, 0.8261], ["Se", "2e", 0.7842, 0.25, 0.4894]], "relaxed_in": "r²SCAN+rVV10", "starting_structure": "a calculated one from the Alexandria database"}, "ground_state": {"method": "r²SCAN+rVV10", "program": "dft", "energy_above_hull_meV_per_atom": 25, "magnetic_order": "none"}, "notes_on_the_results": {"notes": ["In the unrelaxed cell, electrons or holes crowd the bands, for which our own rough estimate has taken 0.93 eV off. Without such corrections, relaxing gains 1.79 eV.", "Relaxing moves the nearest atoms: 6 Se by 0.04 to 0.17 Å outwards. One Sr atom moves into the empty site and leaves its own, so the defect is an antisite, 4.6 Å from a vacancy of Sr. The distances that shorten by 0.4 Å or more, to under 3.6 Å, are 2 Se–Sr from 6.94 to 3.01 Å, 1 Se–Sr from 5.25 to 3.01 Å, 1 Se–Sr from 5.58 to 3.01 Å, 1 Cu–Sr from 5.84 to 3.51 Å and 1 Cu–Sr from 7.14 to 3.57 Å.", "It has no moment in this cell, where both spins share an odd number of electrons equally, though a lone vacancy would have at least one unpaired. The crystal's gap in r²SCAN+rVV10 is 0.94 eV, and the vacancy leaves 3.0 holes in the valence band or near it. Electrons or holes crowd the band of so small a cell, and an estimate of that, 0.91 eV, has been taken off the energy. Even so, the vacancy's energy can lie 0.5 eV from a lone one's.", "A learned potential (PET-OMat) gave DFT its first guess, and found no other low minimum by pushing the atoms around this vacancy. Eight further starting structures for DFT had a new bond between two of the vacancy's anions, or one anion moved into the empty site. Those gave no clearly lower form. The potential also relaxed nearby atoms of other elements into the empty site. Only its lowest result was a further starting structure for DFT, with one Sr moved in from 4.6 Å away. That led to the lowest form. No run began with a new bond between the anions around the site that the Sr left, which might lower the form with the moved Sr. A form with the site still empty could persist behind a barrier, which wasn't calculated. Such a search can miss a still lower form. Also relaxed: the same site from its first guess, 0.92 eV higher (its largest move is Se's 0.23 Å); the same site from a starting structure with an anion in the empty site, 2.81 eV higher (its largest move is Se's 1.15 Å and its shortest new contact is Se–Se at 2.41 Å). Part of that comparison is only on the relaxation's coarser k-points."]}, "run_times": {"this_property": ["The learned potential PET-OMat, relaxations of a supercell with a vacancy (71 atoms, 1 defect position): 40 s on 16 vCPUs (Intel Xeon).", "r²SCAN+rVV10 relaxation in a fixed cell, 17 runs (71 atoms, 8 k-points): from 68 s (7 steps) to 6.2 min (17 steps) on 16 vCPUs, summing to 51 min.", "r²SCAN+rVV10 single point, 21 runs: from 10 s (12 atoms, 144 k-points) to 6.4 min (71 atoms, 8 k-points, spin-polarised) on 16 vCPUs, summing to 63 min.", "r²SCAN+rVV10 single point (12 atoms, 48 k-points): 20 s on 4 vCPUs (Intel Xeon).", "r²SCAN+rVV10 relaxation in a fixed cell, 2 runs (8 k-points, 7 steps): 2.1 min (72 atoms) and 6.2 min (71 atoms) on 16 vCPUs (Intel Xeon).", "r²SCAN+rVV10 single point, 5 runs (71 atoms): from 4.1 min to 8.9 min (both of those: 8 k-points, spin-polarised) on 16 vCPUs (Intel Xeon), summing to 28 min.", "Together these used 41 vCPU-hours.", "Its runs, timed or not, include those on the perfect crystal, but not any shared ones behind its element's energy.", "Besides those, the learned potential PET-OMat, relaxations with an atom of another element moved into the empty site: 19 min on 16 vCPUs (AMD EPYC), for 64 vacancies at once."]}}